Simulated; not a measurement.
{"formula": "Nb", "space_group": "Im-3m", "property": "plasma frequency and Fermi velocity", "method": {"name": "r²SCAN", "program": "The DFT code and BoltzTraP2 26.3.1", "known_error": "In our tests on 28 metals, its plasma frequencies missed the measured ones by 13% in the median and were mostly too high, most of all in the magnets Fe and FeSn, at 1.7 and 2.6 times the measured."}, "notes": ["BoltzTraP2 interpolated the bands from 1156 irreducible k-points. The sums over the Fermi surface are at 300 K, without spin–orbit coupling. The plasma frequency is Drude's, unscreened. All electrons are taken to have one mean free path λ, which isn't calculated. Correlations that make electrons heavier are left out."], "structure": {"cell": {"a": 3.302}, "sites": [["Nb", "2a", 0, 0, 0]], "relaxed_in": "r²SCAN", "starting_structure": "a calculated one from the Open Quantum Materials Database"}, "values": {"plasma_frequency_eV": 9.34, "rms_fermi_velocity_1e5_m_per_s": 6.58, "resistivity_times_mean_free_path_1e-16_ohm_m2": 3.96}, "measured": ["The measured plasma energy is 10 eV, by far-infrared transmission, on a film (Perkowitz et al., Physical Review B, 1985).", "Measured: plasma energy 7.21 eV (from infrared Drude fit, optical).", "Measured: plasma energy 7.91 eV (from infrared Drude fit, optical).", "Measured: product of resistivity and mean free path 3.72 10⁻¹⁶ Ω m² (the material constant of Mayadas et al.).", "Measured: product of resistivity and mean free path 3.7 10⁻¹⁶ Ω m² (the empirical constant of Goodman and Kuhn)."], "ground_state": {"method": "r²SCAN", "program": "dft", "energy_above_hull_meV_per_atom": 0, "magnetic_order": "none"}, "notes_on_the_results": {"notes": ["On their own k-mesh, these sums have 1.39 states per eV and atom at the Fermi level.", "The remaining notes are on the crystal's structure and ground state.", "The crystal's relaxation began in space group R-3m with 1 atom in the primitive cell, and ended within 0.03 Å of the higher symmetry of space group Im-3m."]}, "run_times": {"this_property": ["r²SCAN single point with band energies, 3 runs (1 atom, 14×14×14 k-mesh): from 5 s (bands at 417 k-points) to 8 s (bands at 320 k-points) on 4 vCPUs (Intel Xeon), summing to 20 s.", "BoltzTraP2, band interpolation and Boltzmann transport, 2 runs (1 atom, 3 bands): 8 s (417 irreducible k-points) and 14 s (1,156 irreducible k-points) on 4 vCPUs (AMD EPYC).", "Together these used 2.8 vCPU-minutes."]}}